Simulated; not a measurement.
{"formula": "Rb3ZnF7", "space_group": "P4/mbm", "property": "band gap", "method": {"name": "HSE06, without phonons or spin–orbit coupling", "program": "dft", "known_error": "We have no test on such magnets, and in our tests on 44 magnetic insulators of 3d metals HSE06 missed the measured gap by 0.7 eV on average."}, "notes": ["The least direct gap is taken within one spin.", "The remaining notes are on the crystal's structure and ground state.", "Without a U, r²SCAN can turn an insulating oxide or halide with moments into a metal.", "r²SCAN can give a metal moments that are too large, or that the real one lacks, and can choose the wrong order."], "structure": {"cell": {"a": 7.974, "c": 5.938}, "sites": [["Rb", "2a", 0, 0, 0], ["Rb", "4h", 0.1837, 0.6837, 0.5], ["Zn", "2d", 0, 0.5, 0], ["F", "2b", 0, 0, 0.5], ["F", "4g", 0.1657, 0.6657, 0], ["F", "8k", 0.384, 0.884, 0.2292]], "relaxed_in": "r²SCAN", "starting_structure": "a calculated one from the Alexandria database"}, "values": {"band_gap_eV": 0.32, "gap_type": "indirect, but nearly direct", "valence_top_at": "Γ", "conduction_bottom_at": "A", "least_direct_gap_eV": 0.34, "least_direct_gap_at": "A", "sizes_of_the_largest_moments_within_atomic_spheres_μB": {"Zn": 0.41, "F": 0.26}}, "ground_state": {"method": "r²SCAN", "program": "dft", "energy_above_hull_meV_per_atom": 34, "band_gap_eV": 0.0, "magnetic_order": "ferromagnetic"}, "notes_on_the_results": {"notes": ["Both edges belong to the minority spin."]}, "run_times": {"this_property": ["HSE06 single point with band energies, 3 runs (22 atoms, 54 k-points, spin-polarised): from 57 s (bands at 3 k-points) to 2.1 min (bands at 4 k-points) on 16 vCPUs, summing to 4.7 min."]}}